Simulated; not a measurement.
{"formula": "AlPS4", "space_group": "P222", "property": "infrared spectrum", "method": {"name": "r²SCAN+rVV10, from the harmonic vibrations at Γ and the Born charges, with the response to a field in r²SCAN", "program": "dft", "known_error": "In our tests of r²SCAN on 200 measured infrared and Raman lines of 41 crystals, half of the frequencies were within 1.6% and nine in ten within 7%, soft ones worst, but no intensity was compared with a measurement."}, "notes": ["By symmetry, the optical modes are 6A, seen in Raman spectra alone; and 9B1 + 9B2 + 9B3, seen in both Raman and infrared spectra.", "Only a few kinds of bond are examined in naming a mode's motion, so it may also stretch others.", "The lines are at their harmonic, transverse frequencies. Stability away from Γ wasn't calculated. Intensities are areas, averaged over directions and for a mole of the formula as it's written. A relative one has the largest as 100, and is null where symmetry forbids the line. Brackets give the direction of the field that is absorbed. Only the main shares of the kinetic energy are given.", "The remaining notes are on the crystal's structure and ground state.", "A real form can lie above another if it is made at high pressure or temperature. DFT can also misrank two forms, as r²SCAN puts rutile above anatase, and hcp Co above bcc.", "The gap in r²SCAN+rVV10 is typically 20 to 30% too narrow, by our tests."], "caution": "Some of these results are doubtful; see the notes after them.", "structure": {"cell": {"a": 5.639, "b": 5.643, "c": 9.51}, "sites": [["Al", "1a", 0, 0, 0], ["Al", "1f", 0.5, 0, 0.5], ["P", "1b", 0.5, 0, 0], ["P", "1h", 0.5, 0.5, 0.5], ["S", "4u", 0.275, 0.2076, 0.8816], ["S", "4u", 0.2889, 0.2761, 0.3838]], "relaxed_in": "r²SCAN+rVV10", "starting_structure": "a measured one from the Crystallography Open Database"}, "values": {"infrared_active_lines": 27, "strongest_line_cm-1": 450, "its_intensity_km_per_mol": 743, "total_intensity_km_per_mol": 1971, "highest_polar_longitudinal_frequency_cm-1": 604, "lines": [{"frequency_cm-1": 36, "symmetry": "B3 (∥ a)", "relative_intensity": 0, "raman_active": true, "kinetic_energy": "S 80%"}, {"frequency_cm-1": 48, "symmetry": "B2 (∥ b)", "relative_intensity": 0, "raman_active": true, "kinetic_energy": "S 67%, Al 17%, P 16%"}, {"frequency_cm-1": 58, "symmetry": "B1 (∥ c)", "relative_intensity": 0, "raman_active": true, "kinetic_energy": "S 65%, Al 18%, P 17%"}, {"frequency_cm-1": 82, "symmetry": "B2 (∥ b)", "relative_intensity": 0, "raman_active": true, "kinetic_energy": "S 98%"}, {"frequency_cm-1": 84, "symmetry": "B3 (∥ a)", "relative_intensity": 0, "raman_active": true, "kinetic_energy": "S 85%"}, {"frequency_cm-1": 131, "symmetry": "B1 (∥ c)", "relative_intensity": 0, "raman_active": true, "kinetic_energy": "S 69%, Al 26%"}, {"frequency_cm-1": 135, "symmetry": "B3 (∥ a)", "relative_intensity": 0, "raman_active": true, "kinetic_energy": "S 71%, Al 23%"}, {"frequency_cm-1": 142, "symmetry": "B1 (∥ c)", "relative_intensity": 1, "raman_active": true, "kinetic_energy": "S 64%, Al 32%"}, {"frequency_cm-1": 142, "symmetry": "A", "relative_intensity": null, "raman_active": true, "kinetic_energy": "S 100%"}, {"frequency_cm-1": 144, "symmetry": "B2 (∥ b)", "relative_intensity": 0, "raman_active": true, "kinetic_energy": "S 69%, Al 27%"}, {"frequency_cm-1": 155, "symmetry": "A", "relative_intensity": null, "raman_active": true, "kinetic_energy": "S 100%"}, {"frequency_cm-1": 210, "symmetry": "B3 (∥ a)", "relative_intensity": 0, "raman_active": true, "kinetic_energy": "S 73%, P 20%"}, {"frequency_cm-1": 210, "symmetry": "B2 (∥ b)", "relative_intensity": 0, "raman_active": true, "kinetic_energy": "S 76%, P 21%"}, {"frequency_cm-1": 211, "symmetry": "B1 (∥ c)", "relative_intensity": 0, "raman_active": true, "kinetic_energy": "S 74%, P 20%"}, {"frequency_cm-1": 218, "symmetry": "B1 (∥ c)", "relative_intensity": 0, "raman_active": true, "kinetic_energy": "S 74%, P 22%"}, {"frequency_cm-1": 341, "symmetry": "B3 (∥ a)", "relative_intensity": 3, "raman_active": true, "kinetic_energy": "S 72%, Al 16%"}, {"frequency_cm-1": 342, "symmetry": "B2 (∥ b)", "relative_intensity": 1, "raman_active": true, "kinetic_energy": "S 72%, Al 17%"}, {"frequency_cm-1": 351, "symmetry": "A", "relative_intensity": null, "raman_active": true, "kinetic_energy": "S 100%"}, {"frequency_cm-1": 354, "symmetry": "A", "relative_intensity": null, "raman_active": true, "kinetic_energy": "S 100%"}, {"frequency_cm-1": 385, "symmetry": "B1 (∥ c)", "relative_intensity": 0, "raman_active": true, "kinetic_energy": "S 52%, Al 40%"}, {"frequency_cm-1": 395, "symmetry": "B1 (∥ c)", "relative_intensity": 0, "raman_active": true, "kinetic_energy": "S 51%, Al 39%"}, {"frequency_cm-1": 401, "symmetry": "B3 (∥ a)", "relative_intensity": 0, "raman_active": true, "kinetic_energy": "S 51%, Al 41%"}, {"frequency_cm-1": 402, "symmetry": "B2 (∥ b)", "relative_intensity": 0, "raman_active": true, "kinetic_energy": "S 50%, Al 39%"}, {"frequency_cm-1": 426, "symmetry": "A", "relative_intensity": null, "raman_active": true, "kinetic_energy": "S 100%"}, {"frequency_cm-1": 427, "symmetry": "A", "relative_intensity": null, "raman_active": true, "kinetic_energy": "S 100%"}, {"frequency_cm-1": 450, "symmetry": "B2 (∥ b)", "relative_intensity": 100, "raman_active": true, "kinetic_energy": "Al 44%, S 32%, P 24%"}, {"frequency_cm-1": 451, "symmetry": "B3 (∥ a)", "relative_intensity": 93, "raman_active": true, "kinetic_energy": "Al 41%, S 32%, P 27%"}, {"frequency_cm-1": 559, "symmetry": "B1 (∥ c)", "relative_intensity": 33, "raman_active": true, "kinetic_energy": "P 49%, S 41%", "motion": "stretches P–S"}, {"frequency_cm-1": 573, "symmetry": "B2 (∥ b)", "relative_intensity": 14, "raman_active": true, "kinetic_energy": "P 48%, S 40%", "motion": "stretches P–S"}, {"frequency_cm-1": 578, "symmetry": "B1 (∥ c)", "relative_intensity": 0, "raman_active": true, "kinetic_energy": "P 48%, S 40%", "motion": "stretches P–S"}, {"frequency_cm-1": 579, "symmetry": "B3 (∥ a)", "relative_intensity": 11, "raman_active": true, "kinetic_energy": "P 49%, S 39%", "motion": "stretches P–S"}, {"frequency_cm-1": 598, "symmetry": "B3 (∥ a)", "relative_intensity": 4, "raman_active": true, "kinetic_energy": "P 46%, S 28%, Al 27%", "motion": "stretches P–S"}, {"frequency_cm-1": 599, "symmetry": "B2 (∥ b)", "relative_intensity": 2, "raman_active": true, "kinetic_energy": "P 49%, S 27%, Al 24%", "motion": "stretches P–S"}]}, "ground_state": {"method": "r²SCAN+rVV10", "program": "dft", "energy_above_hull_meV_per_atom": 23, "magnetic_order": "none"}, "notes_on_the_results": {"notes": ["The second strongest line, at 451 cm⁻¹, is 93% as strong as the strongest, so a small error could make them change places.", "The Born charges, as means over directions and each element's atoms, are 2.12 for Al, 2.42 for P and −1.14 for S. A line's dipole needn't follow from the mean Born charges, since their principal values run from 1.02 to 4.08 for Al, from 1.55 to 4.17 for P and from −2.04 to −0.33 for S.", "The stiffness against its softest strain is too small, or too uncertain, to tell whether the structure is mechanically stable.", "The remaining notes are on the crystal's structure and ground state.", "Its volume ends 5% larger than in the measured structure from which it began, which is beyond the usual error.", "The crystal lies 23 meV per atom above another structure of this formula, one built by analogy with a form of GaPS₄, in space group P2_1/c."]}, "run_times": {"this_property": ["r²SCAN+rVV10 finite-difference Γ-point phonons with their ground state (12 atoms, 36 k-points): 50 s on 16 vCPUs (AMD EPYC).", "r²SCAN DFPT permittivity and Born charges with their ground state (12 atoms, 36 k-points, further k-points of its own for the field's response): 18 s on 16 vCPUs (AMD EPYC).", "Together these used 18 vCPU-minutes."]}}